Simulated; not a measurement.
{"formula": "Ca6Ag2In", "space_group": "Immm", "property": "Bader charges", "method": {"name": "r²SCAN, with Bader's analysis of the density", "program": "our DFT code", "known_error": "In our tests on over 100 crystals, our DFT code's and VASP's mean charges of an element differed by 0.01 e in the median, and by about 0.3 e at most, in perchlorates, where our DFT code's match a calculation with all the electrons."}, "notes": ["Sites are numbered by element in the order of the structure's list, and are given only where an element's atoms differ by 0.05 e or more.", "A Bader charge is not an oxidation state: in a salt it's usually smaller, and in an alloy it also counts how the atoms share the space.", "Our own script averages the atoms' charges, and gives any maximum of the density on a bond between two like atoms of a non-metal or metalloid to those atoms.", "Electrons between the atoms, as in an electride, count as an atom's unless the density has a maximum there."], "values": {"mean_charges_e": {"Ca": 1.18, "Ag": -2.21, "In": -2.64}, "charges_of_unlike_sites_e": {"Ca1": 1.09, "Ca2": 1.2, "Ca3": 1.24, "Ag1": -2.02, "Ag2": -2.39, "In1": -3.04, "In2": -2.24}, "mean_basin_volumes_Å3": {"Ca": 19.6, "Ag": 50.2, "In": 65.5}}, "structure": {"cell": {"a": 9.88, "b": 10.311, "c": 11.129}, "sites": [["Ca", "8l", 0, 0.308, 0.2424], ["Ca", "8m", 0.2013, 0, 0.1679], ["Ca", "8n", 0.2841, 0.3179, 0], ["Ag", "4g", 0, 0.1557, 0], ["Ag", "4i", 0, 0, 0.3728], ["In", "2b", 0, 0.5, 0.5], ["In", "2d", 0.5, 0, 0.5]], "relaxed_in": "r²SCAN", "starting_structure": "a calculated one from the Alexandria database"}, "ground_state": {"method": "r²SCAN", "program": "our DFT code", "energy_above_hull_meV_per_atom": 23, "magnetic_order": "none"}, "run_times": {"this_property": ["Our DFT code, r²SCAN single point with Bader charges (18 atoms, 192 k-points): 24 s on 16 vCPUs (Intel Xeon)."]}}